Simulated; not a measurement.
{"formula": "Rb5OsO6", "space_group": "C2/m", "property": "orbital make-up of the electronic states", "method": {"name": "r²SCAN, with Löwdin's projections of the states", "program": "our DFT code", "known_error": "In our tests on 61 crystals, our DFT code and VASP agreed within 0.05 eV on a centre and 1 point on a share nine times in ten, but another choice of orbitals often changes a share by 10 to 60% of itself, and typically moves a centre by 0.1 eV, or by 0.3 for an early metal's d and 0.7 for a metal's p."}, "notes": ["Our DFT code projects the states on free atoms' orbitals, made orthogonal by Löwdin's method, and our own script averages over energy, so counts and shares are approximate.", "A shell's centre is the mean energy of the middle 80% of its filled states, over all its element's atoms, and its marks are the means around their 10% and 90% points. Its count includes its share of the bonds, so a formally empty shell has one too.", "What a shell has below the lowest energy that is counted, as in the 2s bands of N, O and F, is left out, so its count can be short.", "Energies are from the valence-band top, and states are counted down to −12 eV, or −17 for Rb 4p. A shell may have gaps between its marks, so its centre is a mean and needn't be a level. Weight in a distant band can pull a mark far out, and the centre too.", "The shares of the highest filled and the lowest empty state are means over any states that are degenerate with them. Those within 0.3 eV can differ, since a flatter band nearby can outweigh that state.", "The rest of the states lies in shells that aren't named, such as most elements' outer s, or in no orbital, as between the atoms. Most metals' empty p shells aren't projected on, so their neighbours' counts and shares take in part of that weight.", "These states are calculated without spin–orbit coupling, which would split Os 5d and Rb 4p.", "The remaining notes are on the crystal's structure and ground state.", "The magnetic orders were compared without spin–orbit coupling, which is strong on Os, and can change which is lowest.", "r²SCAN can choose the wrong magnetic order, or give one to a crystal that really has none."], "caution": "The crystal's structure or ground state is in some doubt; see the notes after the results.", "values": {"filled_shells": {"Rb 4p": {"electrons_per_atom": 5.9, "centre_eV": -11.72, "lower_mark_eV": -12.4, "upper_mark_eV": -11.1}, "Os 5d": {"electrons_per_atom": 4.9, "centre_eV": -6.1, "lower_mark_eV": -6.7, "upper_mark_eV": -3.1}, "O 2p": {"electrons_per_atom": 5.0, "centre_eV": -3.26, "lower_mark_eV": -6.2, "upper_mark_eV": -1.8}}, "shares_within_0.3_eV_of_the_valence_band_top_percent": {"O 2p": 51, "Os 5d": 41, "the rest": 8}, "shares_within_0.3_eV_of_the_conduction_band_bottom_percent": {"O 2p": 49, "Os 5d": 44, "the rest": 7}, "shares_of_the_highest_filled_state_percent": {"O 2p": 54, "Os 5d": 41, "the rest": 6}, "shares_of_the_lowest_empty_state_percent": {"Os 5d": 45, "O 2p": 45, "the rest": 10}, "other_spins_edge_below_the_valence_band_top_eV": 1.45, "other_spins_edge_above_the_conduction_band_bottom_eV": 0.21, "top_and_bottom_have_opposite_spins": false}, "structure": {"cell": {"a": 6.639, "b": 11.376, "c": 6.432, "beta": 110.72}, "sites": [["Rb", "2a", 0, 0, 0], ["Rb", "4g", 0, 0.334, 0], ["Rb", "4h", 0, 0.1666, 0.5], ["Os", "2d", 0, 0.5, 0.5], ["O", "4i", 0.3258, 0, 0.6845], ["O", "8j", 0.179, 0.3822, 0.6837]], "relaxed_in": "r²SCAN", "starting_structure": "a calculated one, made by putting other elements into a structure from the Materials Project or the Crystallography Open Database and relaxing it with the learned potential PET-OMat"}, "ground_state": {"method": "r²SCAN", "program": "our DFT code", "energy_above_hull_meV_per_atom": 0, "magnetic_order": "ferromagnetic", "kind_of_order_is_decided_in_this_method": false}, "notes_on_the_results": {"notes": ["The highest energy at which Rb 4p holds most of the states is −10.99 eV, and the next band begins 3.95 eV above that.", "The remaining notes are on the crystal's structure and ground state.", "A distortion to a lower symmetry strains the crystal by up to 0.3% and shifts atoms by up to 0.03 Å, which is averaged out in the structure that is given.", "Without a U, the gap in r²SCAN of a compound with moments on an open d shell can be several times too narrow."]}, "run_times": {"this_property": ["Our DFT code, r²SCAN single point with density of states (24 atoms, 75 k-points, 405-point k-mesh for the density of states, spin-polarised): 2.9 min on 16 vCPUs (Intel Xeon)."]}}